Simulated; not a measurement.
{"formula": "Co2Te3", "space_group": "R-3c", "property": "band gap", "method": {"name": "HSE06, without phonons or spin–orbit coupling", "program": "dft", "known_error": "In our tests HSE06 left no gap in two magnets that are measured to have one of about 1 eV or more."}, "notes": ["The calculation keeps the crystal's symmetry, so it could miss a gap that needs orbitals or charges to order, or atoms to pair.", "The remaining notes are on the crystal's structure and ground state.", "r²SCAN can give a metal moments that are too large, or that the real one lacks, and can choose the wrong order.", "r²SCAN puts the magnetic metals Cr, Fe and Co too low in energy beside many of their compounds, so this crystal's energy above the hull may be too high."], "caution": "The crystal's structure or ground state is in some doubt; see the notes after the results.", "values": {"band_gap_eV": 0.0}, "structure": {"cell": {"a": 6.751, "c": 15.927}, "sites": [["Co", "12c", 0, 0, 0.162], ["Te", "18e", 0.3247, 0, 0.25]], "relaxed_in": "r²SCAN", "starting_structure": "a calculated one from the Alexandria database"}, "ground_state": {"method": "r²SCAN", "program": "dft", "energy_above_hull_meV_per_atom": 73, "band_gap_eV": 0.0, "band_gap_with_spin_orbit_eV": 0.0, "magnetic_order": "ferromagnetic", "kind_of_order_is_decided_in_this_method": false}, "notes_on_the_results": {"notes": ["Neither spin has a gap at the Fermi level in HSE06.", "The remaining notes are on the crystal's structure and ground state.", "The magnetic order is undecided, since the lowest states are too close to rank with confidence."]}, "run_times": {"this_property": ["HSE06 single point with band energies, 2 runs (10 atoms, 4×4×4 k-mesh, bands at 7 k-points, spin-polarised): 48 to 92 s each on 16 vCPUs (AMD EPYC).", "PBEsol+U single point, 2 runs (10 atoms, 16 k-points, spin-polarised): 6 s each on 4 vCPUs (AMD EPYC).", "PBEsol+U search for the lowest filling of the orbitals (10 atoms, 16 k-points, spin-polarised, light settings): 13 s on 4 vCPUs (AMD EPYC).", "Together these used 39 vCPU-minutes."]}}